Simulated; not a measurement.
{"formula": "TmIr3B2", "space_group": "P6/mmm", "property": "Seebeck coefficient against doping and temperature", "of": {"carriers": "electrons"}, "method": {"name": "Boltzmann equation at a constant relaxation time, on r²SCAN's bands with spin–orbit coupling", "program": "VASP 6.6.1 and BoltzTraP2 26.3.1", "known_error": "In our tests on six undoped semimetals at 300 K, it had the wrong sign in four, and missed the measured coefficients by 9 to 177 μV/K. In later tests with our DFT code on ScAs and WSi₂, whose bands overlap by over 1 eV, it had the right signs, and missed their small coefficients by up to 7 μV/K. Our only test on a doped crystal whose bands overlap by over 0.1 eV in r²SCAN was Cu₃SbSe₄, which is really a semiconductor, and there it missed measured coefficients by up to 340 μV/K."}, "notes": ["The bands are VASP's, with its own PAW files, since our DFT code can't give spin–orbit coupling with the PAW files that we made to hold 4f in the core. So their gap without the coupling can differ from the ground state's.", "Each mass is that of one parabolic band with as many electrons and the same conductivity or Seebeck coefficient. Those are of the electrons alone, and count the undoped crystal's own among them.", "The values without an axis are for grains of all orientations side by side.", "While one sign of carrier conducts, the coefficient depends on how the relaxation time changes with energy, and not on its length. The second set of values has scattering in proportion to the density of states, which in doped crystals missed measurements by more, nearly always falling short, and sometimes had the wrong sign. Among undoped semimetals it had the measured sign in CoSi, NbP, NbAs, TaAs and ScAs, but on r²SCAN's bands not in Fe₂VAl.", "Doping only moves the Fermi level in the static crystal's bands, which is crude at 10²¹ per cm³. Phonon drag and polarons are left out, and whether the crystal can be so doped or so heated isn't calculated.", "The remaining notes are on the crystal's structure and ground state.", "Tm is calculated as trivalent, with its 4f electrons held in the core, so their moment and levels are left out. Its PAW file is pslibrary's, regenerated with an added f projector that was set by agreement with VASP.", "The ground state's values with spin–orbit coupling are our DFT code's without it, plus the changes that VASP finds in r²SCAN, since our DFT code can't add it with our PAW files that hold 4f electrons in the core."], "caution": "Some of these results are doubtful; see the notes after them.", "values": {"net_doping_per_cm3": [1e+18, 1e+19, 1e+20, 1e+21], "seebeck_coefficient_microvolt_per_K": {"300 K": [-11, -11, -11, -13], "600 K": [-21, -21, -21, -21], "900 K": [-29, -29, -29, -28]}, "seebeck_coefficient_with_scattering_by_density_of_states_microvolt_per_K": {"300 K": [-11, -11, -10, -5], "600 K": [-16, -16, -17, -18], "900 K": [-25, -25, -25, -27]}, "seebeck_coefficient_by_axis_microvolt_per_K": {"a": {"300 K": [-4, -4, -3, -2], "600 K": [-10, -10, -10, -8], "900 K": [-18, -18, -18, -16]}, "c": {"300 K": [-15, -15, -15, -19], "600 K": [-27, -27, -27, -28], "900 K": [-34, -34, -34, -34]}}, "conductivity_over_relaxation_time_1e18_per_ohm_m_s": {"300 K": [350, 350, 360, 380], "600 K": [360, 360, 360, 380], "900 K": [360, 360, 360, 380]}, "conductivity_over_relaxation_time_by_axis_1e18_per_ohm_m_s": {"a": {"300 K": [190, 190, 190, 190], "600 K": [180, 180, 180, 190], "900 K": [180, 180, 180, 190]}, "c": {"300 K": [680, 680, 690, 750], "600 K": [710, 710, 710, 770], "900 K": [720, 720, 730, 780]}}, "undoped_seebeck_coefficient_microvolt_per_K": {"300 K": -11, "600 K": -21, "900 K": -29}, "undoped_seebeck_coefficient_with_scattering_by_density_of_states_microvolt_per_K": {"300 K": -11, "600 K": -16, "900 K": -25}, "undoped_seebeck_coefficient_by_axis_microvolt_per_K": {"a": {"300 K": -4, "600 K": -10, "900 K": -18}, "c": {"300 K": -15, "600 K": -27, "900 K": -34}}, "undoped_conductivity_over_relaxation_time_1e18_per_ohm_m_s": {"300 K": 350, "600 K": 360, "900 K": 360}, "undoped_conductivity_over_relaxation_time_by_axis_1e18_per_ohm_m_s": {"a": {"300 K": 190, "600 K": 180, "900 K": 180}, "c": {"300 K": 680, "600 K": 710, "900 K": 720}}, "undoped_carriers_of_each_sign_per_cm3": {"300 K": 2.5e+21, "600 K": 2.6e+21, "900 K": 2.8e+21}, "fermi_level_above_the_conduction_band_bottom_eV": {"300 K": [0.76, 0.76, 0.76, 0.8], "600 K": [0.76, 0.76, 0.76, 0.8], "900 K": [0.76, 0.76, 0.76, 0.8]}, "conductivity_mass_in_electron_masses": {"300 K": [0.44, 0.44, 0.44, 0.44], "600 K": [0.44, 0.44, 0.44, 0.44], "900 K": [0.45, 0.45, 0.45, 0.46]}, "seebeck_mass_in_electron_masses": {"300 K": [2.3, 2.3, 2.3, 2.6], "600 K": [2.2, 2.2, 2.2, 2.3], "900 K": [2.1, 2.1, 2.1, 2.1]}, "highest_power_factor_over_relaxation_time_1e10_W_per_m_K2_s": {"300 K": 6.5, "600 K": 18, "900 K": 30}, "doping_at_that_power_factor_per_cm3": {"300 K": 1e+21, "600 K": 1e+21, "900 K": 3e+20}, "seebeck_coefficient_at_that_power_factor_microvolt_per_K": {"300 K": -13, "600 K": -21, "900 K": -29}, "overlap_of_these_bands_eV": 1.44}, "structure": {"cell": {"a": 5.42, "c": 3.112}, "sites": [["Tm", "1a", 0, 0, 0], ["Ir", "3g", 0.5, 0, 0.5], ["B", "2c", "1/3", "2/3", 0]], "relaxed_in": "r²SCAN", "starting_structure": "a calculated one from the Materials Project"}, "ground_state": {"method": "r²SCAN", "program": "our DFT code", "energy_above_hull_meV_per_atom": 5, "magnetic_order_without_4f_moments": "none"}, "notes_on_the_results": {"notes": ["The undoped crystal's own electrons and holes change the coefficient by 10 μV/K or more up to 10²¹ per cm³ at 300 K, up to 10²¹ at 600 K and up to 10²¹ at 900 K, and the second set's often at heavier doping and lower temperature too. Those values hang on the overlap, and on giving electrons and holes the same relaxation time. r²SCAN can close a real gap. In our DFT code and without spin–orbit coupling, HSE06 gives these bands no gap.", "The bands have an overlap of 1.44 eV, against an overlap of 1.30 eV without spin–orbit coupling. A narrow gap or an overlap can change much with the method, and these results with it. The 4f electrons of Tm are held in the core. That leaves out their moments, which would scatter the carriers, and their levels, which may lie in the gap and trap them.", "Within 0.3 eV of their bottom, the conduction bands have minima at A (one valley). Valleys with a barrier of under 15 meV between them count as one.", "BoltzTraP2 interpolated the bands from 803 k-points that symmetry leaves distinct, and misses further points in and around the overlap by about 8 meV.", "If the real crystal has a gap, even HSE06 may leave it too narrow or closed, since the structure was relaxed without one, which can move the bonds that set it.", "The undoped values hang on the overlap, and the coefficient above all on the assumption that electrons and holes have the same relaxation time.", "The highest power factor is sought among the dopings of 10¹⁷ to 10²¹ per cm³ that give the coefficient the carriers' own sign, and leave the Fermi level within 0.5 eV of the overlap. At 300 and 600 K it is still rising at one of those limits. At 300, 600 and 900 K its coefficient is under 100 μV/K in size, so the carriers' own conduction of heat would leave a poor thermoelectric."]}, "run_times": {"this_property": ["VASP, r²SCAN single point, 2 runs (6 atoms): 30 s (96 k-points, light settings) and 1.7 min (832 k-points) on 4 vCPUs (AMD EPYC).", "VASP, r²SCAN single point with band energies (6 atoms, 832 k-points, bands at 144 k-points): 1.9 min on 4 vCPUs (AMD EPYC).", "VASP, r²SCAN+SOC single point with band energies, 4 runs (6 atoms, 832 k-points): from 4.6 min (bands at 56 k-points) to 19 min (bands at 258 k-points) on 16 vCPUs (AMD EPYC), summing to 51 min.", "BoltzTraP2, band interpolation and Boltzmann transport (6 atoms, 10 bands, 803 irreducible k-points): 54 s on 4 vCPUs (Intel Xeon).", "BoltzTraP2, band interpolation and search for valleys (6 atoms, 10 bands, 803 irreducible k-points): 44 s on 4 vCPUs (Intel Xeon).", "Together these used 14 vCPU-hours."]}}